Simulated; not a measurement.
{"property": "core-level binding energies and their shifts (XPS)", "surface": "aminated monoclinic HfO₂(001), with 3.8 bridging NH₂ and 3.8 bridging OH per nm²", "species": "CoCp(CO)2 (dicarbonyl(cyclopentadienyl)cobalt), after a reaction on the surface. It has become C7H7CoNO2 (with NH2 from the slab, bonded to the surface's Hf). Within the slab 2 Hf–N bonds opened.", "structure_from": "r²SCAN+rVV10 in our DFT code relaxed it, after a search with a learned potential. That search was for the whole adsorbate and met this product on the way, so other products may lie lower, and the barrier to it wasn't calculated. In that functional it lies at -0.80 eV from the clean slab and the free adsorbate.", "series": ["Core levels of the products of the adsorption of CoCp(CO)2 on monoclinic HfO₂(001), changing how the surface is ended"], "slab": "The slab was cut from the bulk crystal, with 4 trilayers, of which the lowest is held. NH₃ was split on it, at places that were sought with the learned potential PET-MAD and ranked in r²SCAN+rVV10. Its back has the same ending, which is held too. Here its cell has 29 H, 8 N, 66 O, 32 Hf, Co and 7 C in all, on 1.06 nm², which makes 0.95 of the added species per nm². The clean face is metastable, as a rearranged form of a slab of 128 atoms lies about 0.5 eV lower in r²SCAN+rVV10.", "definition": "A binding energy is the energy that takes one electron out of that atom's core shell, with the other electrons relaxed and the nuclei held, as in the main line of an X-ray photoelectron spectrum (XPS). It counts from the clean face's vacuum level, with the substrate's own lines held where they are on the clean face, as spectra are aligned in practice. A measured spectrum counts from the sample's Fermi level, and so lies several eV lower, so it's the distances between the lines here, the substrate's included, that compare with one. A shift is this line less the other, so that a positive one is a higher binding energy. Its initial-state part is the change in the depth of the shell's Kohn–Sham level without a hole, and its final-state part is the rest, which is negative where the hole is better screened. Satellites, multiplets and vibrations are left out.", "method": "Plane-wave PAW DFT in VASP 6.6.1, in r²SCAN, HSE06 and PBEsol, all on that one structure, with a cutoff of 450 eV, real-space projectors, Gaussian smearing of 0.05 eV, the Γ point, and the Coulomb kernel cut off across the vacuum. The PAW files are H, N_GW, O, Hf_sv_GW, Co and C. Each energy is the difference of two self-consistent total energies, with and without the hole (ΔSCF). The hole is spherical and has no spin, and the rest of the core is frozen. The runs have no spin. The electron leaves the slab. Our own classical correction turns the thin slab, with a hole in every cell, into a thick solid with one hole. It treats the hole as a charge in a layered dielectric (after Komsa and Pasquarello, Phys. Rev. Lett. 110, 095505, 2013), whose permittivity is the slab's own answer to a field in r²SCAN. With a hole the bands' fillings are held, with few or no empty bands, so VASP's warnings of too few bands and of their order are expected. The energy is minimised until a step gains under 3 meV, or for at most 16 steps (twice, if those still gain over 30), in PBEsol from the ground state's orbitals, and then in each other functional from the last one's. That aims at the state which grows out of the ground state, though where the hole pulls an empty level down, electrons can drift into it. Charges are Bader's, from critic2, and count the hole's own. They're only a rough guide to a shift, since a hole makes its atom's basin swell, and the border between two atoms of one element moves easily. So a species' gain of Bader electrons overstates what the hole draws from the slab, most of all where its atom is bonded to the surface. A bond here is a distance within about 0.4 Å of the sum of two covalent radii.", "scale": "The calculation gives only differences, so each functional is made to match one measured line of each element, which no shift depends on: Co 2p3/2 at 778.06 eV from the Fermi level in CoTe₂ (as given by Shelke et al., 2025), with HSE06 made to match r²SCAN on CoCp(CO)2 gas instead; O 1s at 539.9 eV in H2O gas (as given by Ozaki et al., 2016); C 1s at 290.84 eV in CH4 gas (as given by Wang and Chong, 2025); Hf 4f7/2 at 14.2 eV from the Fermi level in hafnium (as given by the X-Ray Data Booklet), with HSE06 made to match r²SCAN on HfCl4 gas instead; N 1s at 405.52 eV in NH3 gas (as given by Jana and Herbert, 2023). ", "known_errors": "Our lab check was on OH, water and small molecules on oxides, half of them on TiO₂. r²SCAN missed 14 measured shifts between two lines of one element in one sample by 0.30 eV on average, or 11% of their mean size (HSE06 by 0.31 eV and PBEsol by 0.29 eV), and by 1.1 at most, and had the right sign in 14 of the 14 of 0.2 eV or more. It missed 4 distances between lines of unlike elements by 0.34 eV on average, or 0.16% (HSE06 by 0.26 eV and PBEsol by 0.53 eV), and by 0.5 at most. That met our own marks. It had no case like this one, with such a species on this sort of substrate, so these values' errors may be larger. A transition metal's own line in a compound is less sure: r²SCAN missed 6 measured shifts of Ti, Cr, Fe and Co between gases by 0.45 eV on average, or 18% (HSE06 by 0.30 eV). The scale of Co and Hf is set in a metallic crystal, and carries over to other materials less well. On such scales r²SCAN's binding energies of gases were off from measurements by -0.1 to +0.1 eV for Sn, -1.2 to -0.3 eV for Ti, -1.1 to -0.3 eV for Cr, +0.3 to +0.4 eV for Fe and +0.2 to +0.9 eV for Co (at most 0.3%), and no other element was tested. A distance between such a line and another element's has that error too, and shifts between like compounds should be surer. On the molecules by which we chose the PAW files, r²SCAN's shifts differed on average from those of all-electron PySCF, whose whole core relaxes, by 0.04 eV for Co (5%; 2 molecules; 0.17 eV in the final-state part alone), 0.03 eV for O (2%; 8 molecules; 0.05 eV in the final-state part alone), 0.05 eV for C (1%; 10 molecules; 0.03 eV in the final-state part alone), 0.04 eV for Hf (2%; 3 molecules; 0.25 eV in the final-state part alone) and 0.04 eV for N (1%; 8 molecules; 0.02 eV in the final-state part alone). In tests on a few insulators and semiconductors, a line moved by 0.03 eV on average and 0.16 at most with the holes twice as far apart, at the same coverage (21 holes, in PBEsol); by 0.03 eV on average and 0.10 at most with a thicker slab (9 holes, in PBEsol); by 0.01 eV on average and 0.08 at most with a finer k-mesh (15 holes, in PBEsol); by 0.03 eV on average and 0.13 at most with a cutoff of 600 eV and exact projectors (9 holes, in r²SCAN). Between our thin slabs of one compound, the distance of the substrate's own lines from each other varies by up to about 0.4 eV (0.7 in SrTiO₃). No shift of a surface species from a free molecule was checked against measurements, and such a one also has the error of the face's vacuum level. The lines are for this coverage, and include the field of the species in the other cells. In three PBEsol tests outside metals, a quarter of the coverage moved a line by 0.14 to 0.37 eV, or 14 to 27% of the species' change to the vacuum level. A line also depends on its structure: bonds 0.02 Å shorter moved one molecule's Hf 4f by 0.22 eV.", "substrate": {"about": "Its own lines are of a hole on one atom near the clean slab's middle, which is only 5 Å under its outermost atoms, moved by their initial-state shifts to the mean of that element's atoms there.", "binding_energy_eV": {"Hf 4f7/2": {"r²SCAN": 20.8, "HSE06": 20.77, "PBEsol": 20.41}, "O 1s": {"r²SCAN": 534.71, "HSE06": 534.7, "PBEsol": 534.81}}, "standard_deviation_of_those_atoms'_levels_in_r²SCAN_eV": {"Hf": 0.02, "O": 0.16}, "electronic_permittivity_in_the_slab's_middle_in_r²SCAN": 4.3, "change_of_the_vacuum_level_from_the_clean_face's_in_r²SCAN_eV": -0.01}, "lines": [{"line": "Co 2p3/2", "atom": "Co1", "which_is": "Co in C7H5CoO2, bonded to 7 C", "atoms_like_it_with_itself": 1, "bond_lengths_ang": {"C": "1.67 to 2.11"}, "height_over_the_clean_face's_outermost_heavy_atom_ang": 2.2, "binding_energy_eV": {"r²SCAN": 784.13, "HSE06": 784.17, "PBEsol": 784.03}, "shifts": [{"from": "free CoCp(CO)2's Co bonded to 7 C", "eV": {"r²SCAN": -2.34, "HSE06": -2.3, "PBEsol": -2.4}, "initial-state_part_in_r²SCAN_eV": -1.13, "final-state_part_in_r²SCAN_eV": -1.21}], "in_r²SCAN": {"bader_charge_without_and_with_the_hole_e": [0.56, 0.47], "species'_gain_of_bader_electrons_with_the_hole": 0.22, "correction_for_the_hole's_images_already_included_eV": 3.61}}, {"line": "O 1s", "atom": "O2", "which_is": "O in C7H5CoO2, bonded to C, and to 2 Hf of the surface", "atoms_like_it_with_itself": 1, "bond_lengths_ang": {"C": [1.31], "surface Hf": [2.2, 2.27]}, "height_over_the_clean_face's_outermost_heavy_atom_ang": -0.1, "binding_energy_eV": {"r²SCAN": 536.34, "HSE06": 536.35, "PBEsol": 536.41}, "shifts": [{"from": "the substrate's own line", "eV": {"r²SCAN": 1.63, "HSE06": 1.65, "PBEsol": 1.59}, "initial-state_part_in_r²SCAN_eV": 1.07, "final-state_part_in_r²SCAN_eV": 0.56}, {"from": "free CoCp(CO)2's O bonded to C", "eV": {"r²SCAN": -2.68, "HSE06": -2.76, "PBEsol": -2.68}, "initial-state_part_in_r²SCAN_eV": -1.38, "final-state_part_in_r²SCAN_eV": -1.3}], "in_r²SCAN": {"bader_charge_without_and_with_the_hole_e": [-1.29, -0.78], "species'_gain_of_bader_electrons_with_the_hole": 0.31, "correction_for_the_hole's_images_already_included_eV": 3.42}}, {"line": "C 1s", "atom": "C3", "which_is": "C in C7H5CoO2, bonded to O and Co, and to N of the surface", "atoms_like_it_with_itself": 1, "bond_lengths_ang": {"O": [1.31], "Co": [1.84], "surface N": [1.33]}, "height_over_the_clean_face's_outermost_heavy_atom_ang": 1.2, "doubt": "Its energy was slow to settle, probably as electrons drifted into a level that the hole pulls down. So every functional's value may include some or all of that transfer, and a measured line may be split, or lie higher. ", "binding_energy_eV": {"r²SCAN": 291.51, "HSE06": 291.77, "PBEsol": 291.52}, "shifts": [{"from": "free CoCp(CO)2's C bonded to O and Co", "eV": {"r²SCAN": -1.31, "HSE06": -1.45, "PBEsol": -1.35}, "initial-state_part_in_r²SCAN_eV": 0.19, "final-state_part_in_r²SCAN_eV": -1.5}], "in_r²SCAN": {"bader_charge_without_and_with_the_hole_e": [1.21, 0.19], "species'_gain_of_bader_electrons_with_the_hole": 0.87, "correction_for_the_hole's_images_already_included_eV": 3.58}}, {"line": "O 1s", "atom": "O4", "which_is": "O in C7H5CoO2, bonded to C, and to Hf of the surface", "atoms_like_it_with_itself": 1, "bond_lengths_ang": {"C": [1.18], "surface Hf": [2.41]}, "height_over_the_clean_face's_outermost_heavy_atom_ang": 0.9, "binding_energy_eV": {"r²SCAN": 537.08, "HSE06": 537.07, "PBEsol": 537.11}, "shifts": [{"from": "the substrate's own line", "eV": {"r²SCAN": 2.37, "HSE06": 2.38, "PBEsol": 2.3}, "initial-state_part_in_r²SCAN_eV": 1.8, "final-state_part_in_r²SCAN_eV": 0.57}, {"from": "free CoCp(CO)2's O bonded to C", "eV": {"r²SCAN": -1.94, "HSE06": -2.04, "PBEsol": -1.98}, "initial-state_part_in_r²SCAN_eV": -0.65, "final-state_part_in_r²SCAN_eV": -1.29}], "in_r²SCAN": {"bader_charge_without_and_with_the_hole_e": [-1.25, -0.76], "species'_gain_of_bader_electrons_with_the_hole": 0.18, "correction_for_the_hole's_images_already_included_eV": 3.58}}, {"line": "C 1s", "atom": "C5", "which_is": "C in C7H5CoO2, bonded to O and Co", "atoms_like_it_with_itself": 1, "bond_lengths_ang": {"O": [1.18], "Co": [1.67]}, "height_over_the_clean_face's_outermost_heavy_atom_ang": 1.5, "binding_energy_eV": {"r²SCAN": 290.61, "HSE06": 290.98, "PBEsol": 290.61}, "shifts": [{"from": "free CoCp(CO)2's C bonded to O and Co", "eV": {"r²SCAN": -2.22, "HSE06": -2.24, "PBEsol": -2.26}, "initial-state_part_in_r²SCAN_eV": -0.69, "final-state_part_in_r²SCAN_eV": -1.53}], "in_r²SCAN": {"bader_charge_without_and_with_the_hole_e": [0.82, 0.24], "species'_gain_of_bader_electrons_with_the_hole": 0.21, "correction_for_the_hole's_images_already_included_eV": 3.62}}, {"line": "C 1s", "atom": "C6", "which_is": "C in C7H5CoO2, bonded to H, 2 C and Co", "atoms_like_it_with_itself": 5, "bond_lengths_ang": {"H": [1.08], "C": [1.41, 1.43], "Co": [2.1]}, "height_over_the_clean_face's_outermost_heavy_atom_ang": 4.2, "binding_energy_eV": {"r²SCAN": 289.13, "HSE06": 289.16, "PBEsol": 289.17}, "shifts": [{"from": "free CoCp(CO)2's C bonded to H, 2 C and Co", "eV": {"r²SCAN": -1.77, "HSE06": -1.71, "PBEsol": -1.84}, "initial-state_part_in_r²SCAN_eV": -0.75, "final-state_part_in_r²SCAN_eV": -1.02}], "in_r²SCAN": {"bader_charge_without_and_with_the_hole_e": [-0.03, -1.23], "species'_gain_of_bader_electrons_with_the_hole": 0.15, "range_of_the_like_atoms'_initial-state_shifts_from_this_one_eV": [-0.15, 0.13], "correction_for_the_hole's_images_already_included_eV": 3.81}}, {"line": "Hf 4f7/2", "atom": "Hf7", "which_is": "surface Hf bonded to 6 O, and to O of the species", "atoms_like_it_with_itself": 1, "bond_lengths_ang": {"O": [1.99, 2.02, 2.18, 2.19, 2.21, 2.22], "species O": [2.27]}, "height_over_the_clean_face's_outermost_heavy_atom_ang": -1.6, "doubt": "Its energy was slow to settle, probably as electrons drifted into a level that the hole pulls down. So every functional's value may include some or all of that transfer, and a measured line may be split, or lie higher. ", "binding_energy_eV": {"r²SCAN": 20.81, "HSE06": 20.83, "PBEsol": 20.44}, "shifts": [{"from": "the substrate's own line", "eV": {"r²SCAN": 0.01, "HSE06": 0.06, "PBEsol": 0.03}, "initial-state_part_in_r²SCAN_eV": -0.03, "final-state_part_in_r²SCAN_eV": 0.04}], "in_r²SCAN": {"bader_charge_without_and_with_the_hole_e": [2.63, 2.76], "correction_for_the_hole's_images_already_included_eV": 3.21}}, {"line": "N 1s", "atom": "N8", "which_is": "surface N bonded to 2 H, and to C of the species", "atoms_like_it_with_itself": 1, "bond_lengths_ang": {"H": [1.0, 1.02], "species C": [1.33]}, "hydrogen_bonds": ["donated to O, 2.09 Å from the H"], "height_over_the_clean_face's_outermost_heavy_atom_ang": 1.7, "binding_energy_eV": {"r²SCAN": 404.37, "HSE06": 404.39, "PBEsol": 404.29}, "in_r²SCAN": {"bader_charge_without_and_with_the_hole_e": [-1.36, -1.33], "correction_for_the_hole's_images_already_included_eV": 3.56}}, {"line": "Hf 4f7/2", "atom": "Hf9", "which_is": "surface Hf bonded to 5 O and N, and to O of the species", "atoms_like_it_with_itself": 1, "bond_lengths_ang": {"O": [2.0, 2.07, 2.1, 2.16, 2.24], "N": [2.22], "species O": [2.41]}, "height_over_the_clean_face's_outermost_heavy_atom_ang": -1.2, "doubt": "Its energy was slow to settle, probably as electrons drifted into a level that the hole pulls down. So every functional's value may include some or all of that transfer, and a measured line may be split, or lie higher. ", "binding_energy_eV": {"r²SCAN": 20.67, "HSE06": 20.67, "PBEsol": 20.3}, "shifts": [{"from": "the substrate's own line", "eV": {"r²SCAN": -0.13, "HSE06": -0.1, "PBEsol": -0.11}, "initial-state_part_in_r²SCAN_eV": -0.23, "final-state_part_in_r²SCAN_eV": 0.1}], "in_r²SCAN": {"bader_charge_without_and_with_the_hole_e": [2.62, 2.75], "correction_for_the_hole's_images_already_included_eV": 3.23}}, {"line": "Hf 4f7/2", "atom": "Hf10", "which_is": "surface Hf bonded to 5 O, and to O of the species", "atoms_like_it_with_itself": 1, "bond_lengths_ang": {"O": [1.97, 2.03, 2.04, 2.12, 2.17], "species O": [2.2]}, "height_over_the_clean_face's_outermost_heavy_atom_ang": -1.4, "doubt": "Its energy was slow to settle, probably as electrons drifted into a level that the hole pulls down. So every functional's value may include some or all of that transfer, and a measured line may be split, or lie higher. ", "binding_energy_eV": {"r²SCAN": 20.74, "HSE06": 20.77, "PBEsol": 20.39}, "shifts": [{"from": "the substrate's own line", "eV": {"r²SCAN": -0.06, "HSE06": 0.0, "PBEsol": -0.02}, "initial-state_part_in_r²SCAN_eV": -0.15, "final-state_part_in_r²SCAN_eV": 0.09}], "in_r²SCAN": {"bader_charge_without_and_with_the_hole_e": [2.59, 2.72], "correction_for_the_hole's_images_already_included_eV": 3.23}}], "agreement_of_the_functionals": {"shifts_whose_sign_they_agree_on": 9, "shifts_whose_sign_they_disagree_on": 0, "other_shifts_within_0.1_eV_of_zero_in_one_or_more": 2, "their_mean_span": "0.08 eV, or 5% of the shifts' mean size"}, "clean_face's_top_atoms'_binding_energies_in_r²SCAN_eV": ["N bonded to 2 H and 2 Hf, 0.0 Å deep: 402.16", "Hf bonded to 5 O and N, 1.3 Å deep: 20.60", "O bonded to H and 2 Hf, 0.9 Å deep: 535.74", "Hf bonded to 6 O and N, 1.6 Å deep: 20.81", "O bonded to 2 Hf, 0.4 Å deep: 534.07", "O bonded to 3 Hf, 1.8 Å deep: 534.58", "O bonded to 4 Hf, 2.9 Å deep: 535.05"], "structure": {"about": "In Å, with z along the outward normal. The atoms with lines are numbered, and the rest of the species and the slab's nearest atoms follow.", "cell_ang": [[10.179, 0.0, 0.0], [0.0, 10.368, 0.0], [0.0, 0.0, 27.0]], "atoms": ["Co1 0.00 0.00 0.00", "O2 -1.52 0.21 -2.33", "C3 -1.52 0.16 -1.02", "O4 0.13 -2.52 -1.32", "C5 0.17 -1.48 -0.75", "C6 0.71 0.17 1.97", "Hf7 -2.88 -0.81 -3.84", "N8 -2.73 0.24 -0.47", "Hf9 -0.77 -3.27 -3.42", "Hf10 -0.73 1.86 -3.57", "C 1.72 0.56 1.03", "C 1.24 1.68 0.29", "C -0.09 1.93 0.74", "C -0.41 1.02 1.80", "H 2.68 0.08 0.91", "H 1.78 2.24 -0.46", "H -0.75 2.69 0.35", "H -1.32 1.00 2.37", "H 0.78 -0.66 2.66", "H -2.82 0.15 0.53", "H -3.55 0.43 -1.04", "O -2.16 2.83 -2.62", "O -2.33 -2.30 -2.64", "O -4.66 -1.73 -4.05", "O 0.45 3.44 -4.03", "O -1.34 0.40 -4.87", "O 0.46 -1.73 -4.06", "O -1.30 -4.76 -4.81", "O 1.11 0.92 -3.14", "O 1.10 -4.32 -3.14", "O -1.79 2.92 -5.15", "O -3.99 0.89 -3.04", "O -3.64 -0.08 -5.75", "O -1.81 -2.26 -5.13", "N -1.57 -4.92 -2.17", "H 2.97 0.53 -1.41", "H -3.34 1.62 -2.81", "H 1.68 -3.63 -2.74", "H 1.73 1.62 -2.80", "O 2.89 2.86 -2.62", "H -3.39 -3.55 -2.79", "H -2.08 -4.60 -1.35", "H -0.88 -5.58 -1.84"]}, "run_times": ["the ground state of a slab in VASP, in PBEsol and then r²SCAN and then HSE06, with its answer to a field (143 atoms): 2,763 s on 16 vCPUs (AMD EPYC).", "a core hole of a slab in VASP, in PBEsol and then r²SCAN and then HSE06, 10 runs (143 atoms): 1,567 to 2,943 s each on 16 vCPUs (AMD EPYC, Intel Xeon)."]}